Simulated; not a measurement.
{"subject": "2H-MoSe₂ with Ru on 4.17% of the Mo sites (6.7×10²⁰ cm⁻³)", "series": ["Dopants on 4.17% of the Mo sites of 2H-MoSe₂ (6.7×10²⁰ cm⁻³)", "Ru on Mo in 2H-MoSe₂"], "host": {"name": "2H-MoSe₂", "space_group": "P6_3/mmc", "conventional_vectors_ang": {"a": [3.305, 0.0, 0.0], "b": [-1.653, 2.863, 0.0], "c": [0.0, 0.0, 13.093]}, "about": "Its lattice was relaxed beforehand in our DFT code, with r²SCAN+rVV10. It's the bulk layered crystal, and not a monolayer. Where the cell has several layers, only one holds a dopant.", "conduction_edge_at": "0.54 of the way from Γ to K", "valence_edge_at": "Γ"}, "cell": {"about": "One neutral dopant in a periodic cell with the undoped lattice, so the dopants form an ordered array, all of them substitutional, with no pairs, clusters or compensating defects. It doesn't show whether so much can be dissolved, or how much of it would be active in a real sample. In particular, one neutral dopant can't form a negative DX centre by taking another's electron.", "formula": "Mo23Se48Ru", "nearest_dopants_apart_ang": 11.4, "vectors_ang": [[9.916, -5.725, 0.0], [0.0, -11.45, 0.0], [0.0, 0.0, -13.093]]}, "structure": {"method": "r²SCAN+rVV10 in VASP 6.6.1 (our patched build), on a k-mesh of 3×3×3, through Γ, with our own optimiser. PBEsol first relaxed 6 starts with no symmetry in a cell of 72 atoms: the dopant on its site, with its neighbours moved out or in, with a bond broken in either of two ways, and shaken. r²SCAN+rVV10 then relaxed the lowest few there, each with the symmetry that it nearly had, and the best once more with no symmetry and a bond stretched. A form with less symmetry is taken only if it's lower by about 0.03 eV. In r²SCAN+rVV10, a dopant whose valence differs from the replaced atom's began with a moment, and unless one is given lost it, or was lower without it. A hybrid's own relaxation, which wasn't run, might trap a carrier that this leaves free.", "known_error": "The search can miss a lower form for a dopant with two or more spare electrons. ", "site": "Mo site, beside 6 Se", "point_group": "mm2", "keeps_the_site's_symmetry": false, "dopant's_move_ang": 0.29, "bonds_ang": ["Se 2.425", "Se 2.425", "Se 2.526", "Se 2.526", "Se 2.526", "Se 2.526"], "the_replaced_atom's_bonds_ang": ["Se 2.530", "Se 2.530", "Se 2.530", "Se 2.530", "Se 2.530", "Se 2.530"], "atoms_near_the_dopant_ang": ["Ru 0.000 0.000 0.000", "Se -1.494 -0.862 1.705", "Se -1.494 -0.862 -1.705", "Se 1.846 -0.707 1.572", "Se 1.846 -0.707 -1.572", "Se 0.311 1.952 1.572", "Se 0.311 1.952 -1.572", "Mo -3.067 0.120 0.000", "Mo -1.430 -2.716 0.000", "Mo 1.901 -2.692 0.000", "Mo -1.381 2.992 0.000", "Mo 2.019 3.059 0.000", "Mo 3.659 0.218 0.000", "Se -3.045 2.051 1.653", "Se -3.045 2.051 -1.653", "Se 0.254 -3.663 1.653", "Se 0.254 -3.663 -1.653"], "other_forms": [{"energy_over_it_eV": 0.2, "site": "Mo site, beside 6 Se", "point_group": "-6m2", "keeps_the_site's_symmetry": true, "dopant's_move_ang": 0.0, "bonds_ang": ["Se 2.494", "Se 2.494", "Se 2.494", "Se 2.494", "Se 2.494", "Se 2.494"], "moment_bohr_magnetons": 1.99}], "notes": ["Another site or form lies close, and the other methods might prefer it."]}, "lattice_strain": {"method": "r²SCAN+rVV10 in VASP 6.6.1 (our patched build): the doped cell's stress, less the undoped cell's and corrected for the plane waves' cutoff and the forces left on its atoms, over the host's stiffness. This is the strain that would free the cell, to first order, averaged over the dopant's orientations. It includes the free carriers' own effect. The bands below are at the undoped lattice, and the gap's further change is the undoped host's under this strain, in r²SCAN+rVV10.", "known_error": "Against measured lattices, for 17 dopants in Si, Ge, diamond, GaAs, GaSb and two oxides, the median error in the strain over the dopants' density was 0.25 Å³, or 9%, with every sign right, which passed our check. In those oxides, Nb's in SrTiO₃ was 1% too large, and Sn's in In₂O₃ 37% too small. It has no layered host.", "mean_linear_strain_percent": 0.02, "by_axis_percent": {"across c": 0.084, "along c": -0.109}, "linear_strain_over_the_dopants'_density_ang3": 0.29, "gap's_further_change_eV": -0.007}, "bands": {"method": "Each method is a self-consistent run in VASP 6.6.1 (our patched build) on the structure above, with a Gaussian smearing of 0.08 eV and no spin–orbit coupling. Our own script unfolds its orbitals by projecting them on the host's Bloch states. A doped cell's band edge is where most of the weight of the host's edge state has gone, so the dopant's own states may lie in the gap beyond it. Where the dopant splits degenerate states, an edge or valley is the mean of those that fold onto one k-point of the cell. Changes are from the same cell with no dopant, and an edge's own shift is against the mean potential at the cores of the host's atoms beyond the dopant's neighbours. A share on an atom is that of the weight within all the atoms' spheres. Carriers count as free where over half of their orbital (or 35%, if that gives a whole number of them) lies on the host's few states nearest the edge, or nearly all on its nearest dozen, and the edge itself holds some. Two filled orbitals that share one such state evenly count as one. The plane waves reach 430 eV, with the PAW files Mo_sv, Ru_sv and Se_GW. Levels are from the doped cell's valence edge, and their ranges are over the k-points that were run. The dopant's own are the states with over a quarter of their weight on it, within the energies that were looked at. For these levels, an edge that isn't well defined is taken as the undoped cell's, aligned by the potential at the cores, or, in a cell with no free carriers or partly filled band, as its lowest empty level, if that is higher.", "known_error": "Which of a dopant's carriers are bound, and its own levels, weren't checked against measurements, and one dopant in a cell can't be a mixture of charge states. Mo on 6.25% of In₂O₃'s In sites has no free electrons here in HSE06, though measured Mo-doped films have 2 to 5×10²⁰ cm⁻³. In our tests on F in ZnO and Al in Si, a cutoff of 620 eV with finer grids moved the meta-GGAs' change of gap, Fermi level and mass by at most 1%. For Al in 54 atoms of Si, a finer k-mesh moved HSE06's by 3%, 1% and under 1%. The array's shape matters. For 147 dopants in two shapes of cell, scaled to one concentration, r²SCAN's change of gap differed by a median of 0.012 eV (28% of it), and for one in ten by over 0.04 eV, or more than its own size. ", "HSE06, a screened hybrid": {"k_mesh": "2×2×2, shifted off Γ", "spin": "It was run without spin.", "outcome": "It gives no free carriers.", "undoped_gap_eV": 1.387, "conduction_edge": {"note": "It isn't well defined, since the dopant spreads its weight over levels that lie well apart.", "split_between": [{"shift_eV": -0.189, "weight_percent": 18}, {"shift_eV": -0.078, "weight_percent": 20}, {"shift_eV": 0.008, "weight_percent": 40}, {"shift_eV": 0.084, "weight_percent": 8}, {"shift_eV": 0.289, "weight_percent": 7}]}, "valence_edge": {"note": "It isn't well defined, since the dopant spreads its weight over levels that lie well apart.", "split_between": [{"shift_eV": -0.103, "weight_percent": 78}, {"shift_eV": 0.191, "weight_percent": 18}]}, "gap_between_the_cell's_filled_and_empty_bands_at_the_k_points_run_eV": 0.856, "next_valleys": [{"band": "conduction", "at": "0.25 of the way from K to H", "from_the_edge_when_undoped_eV": 0.171, "change_eV": null}, {"band": "valence", "at": "K", "from_the_edge_when_undoped_eV": 0.272, "change_eV": null}], "conduction_band_at_the_level_that_one_electron_for_each_dopant_would_reach": {"slope_over_the_undoped_band's": 0.97, "with_only_the_seven_nearest_put_down_to_the_array": 0.97, "with_the_array's_own_slowing": 0.86, "weight_kept_percent": 77, "on_the_dopant_percent": 2.5, "mostly_in_its_shell": "d", "on_the_replaced_atom_when_undoped_percent": 3.1}, "impurity_bands_in_the_gap": [{"mean_eV": 0.27, "range_eV": [0.19, 0.33], "filled_percent": 100, "on_the_dopant_percent": 14, "on_its_neighbours_percent": 12, "can_hold_electrons": 2}], "energies_looked_at_eV": [-1.3, 2.4]}, "r²SCAN, a meta-GGA": {"k_mesh": "3×3×3, through Γ", "spin": "It was run without spin.", "outcome": "It gives no free carriers.", "undoped_gap_eV": 0.998, "gap_change_eV": 0.067, "conduction_edge": {"shift_eV": -0.012, "weight_kept_percent": 67, "on_the_dopant_percent": 3.1, "split_between": [{"shift_eV": -0.202, "weight_percent": 17}, {"shift_eV": -0.092, "weight_percent": 18}, {"shift_eV": 0.007, "weight_percent": 41}, {"shift_eV": 0.073, "weight_percent": 8}, {"shift_eV": 0.251, "weight_percent": 9}]}, "valence_edge": {"shift_eV": -0.08, "weight_kept_percent": 85, "on_the_dopant_percent": 5.6, "split_between": [{"shift_eV": -0.08, "weight_percent": 85}, {"shift_eV": 0.256, "weight_percent": 11}]}, "gap_between_the_cell's_filled_and_empty_bands_at_the_k_points_run_eV": 0.375, "next_valleys": [{"band": "conduction", "at": "0.25 of the way from K to H", "from_the_edge_when_undoped_eV": 0.179, "change_eV": -0.016}, {"band": "valence", "at": "K", "from_the_edge_when_undoped_eV": 0.322, "change_eV": -0.029}], "conduction_band_at_the_level_that_one_electron_for_each_dopant_would_reach": {"slope_over_the_undoped_band's": 0.99, "with_only_the_seven_nearest_put_down_to_the_array": 0.98, "with_the_array's_own_slowing": 0.86, "weight_kept_percent": 75, "on_the_dopant_percent": 2.8, "mostly_in_its_shell": "d", "on_the_replaced_atom_when_undoped_percent": 3.1}, "impurity_bands_in_the_gap": [{"mean_eV": 0.44, "range_eV": [0.34, 0.49], "filled_percent": 100, "on_the_dopant_percent": 19, "on_its_neighbours_percent": 11, "can_hold_electrons": 2}, {"mean_eV": 1.0, "range_eV": [0.87, 1.08], "filled_percent": 0, "on_the_dopant_percent": 24, "on_its_neighbours_percent": 12, "can_hold_electrons": 2}], "energies_looked_at_eV": [-1.2, 2.0], "notes": ["The cell's own gap is narrower than that between these edges, since other states lie between them."]}, "TASK, a meta-GGA made for band gaps": {"k_mesh": "3×3×3, through Γ", "spin": "It was run without spin.", "outcome": "It gives no free carriers.", "undoped_gap_eV": 1.223, "gap_change_eV": 0.056, "conduction_edge": {"shift_eV": -0.02, "weight_kept_percent": 70, "on_the_dopant_percent": 1.9, "split_between": [{"shift_eV": -0.3, "weight_percent": 11}, {"shift_eV": -0.154, "weight_percent": 11}, {"shift_eV": -0.006, "weight_percent": 51}, {"shift_eV": 0.062, "weight_percent": 9}, {"shift_eV": 0.202, "weight_percent": 9}]}, "valence_edge": {"shift_eV": -0.076, "weight_kept_percent": 87, "on_the_dopant_percent": 5.3, "split_between": [{"shift_eV": -0.076, "weight_percent": 87}, {"shift_eV": 0.311, "weight_percent": 9}]}, "gap_between_the_cell's_filled_and_empty_bands_at_the_k_points_run_eV": 0.45, "next_valleys": [{"band": "conduction", "at": "0.25 of the way from K to H", "from_the_edge_when_undoped_eV": 0.033, "change_eV": -0.006}, {"band": "valence", "at": "K", "from_the_edge_when_undoped_eV": 0.329, "change_eV": -0.024}], "impurity_bands_in_the_gap": [{"mean_eV": 0.49, "range_eV": [0.39, 0.54], "filled_percent": 100, "on_the_dopant_percent": 20, "on_its_neighbours_percent": 11, "can_hold_electrons": 2}, {"mean_eV": 1.11, "range_eV": [0.99, 1.18], "filled_percent": 0, "on_the_dopant_percent": 24, "on_its_neighbours_percent": 12, "can_hold_electrons": 2}], "dopant's_own_levels": [{"shell": "d", "lies": "in the conduction band", "mean_eV": 1.78, "range_eV": [1.56, 2.09], "filled_percent": 0, "on_the_dopant_percent": 33}], "energies_looked_at_eV": [-1.2, 2.2], "notes": ["The cell's own gap is narrower than that between these edges, since other states lie between them."]}, "LAK, a meta-GGA made for gaps and bonding": {"k_mesh": "3×3×3, through Γ", "spin": "It was run without spin.", "outcome": "It gives no free carriers.", "undoped_gap_eV": 1.063, "gap_change_eV": 0.073, "conduction_edge": {"shift_eV": -0.011, "weight_kept_percent": 68, "on_the_dopant_percent": 3.1, "split_between": [{"shift_eV": -0.207, "weight_percent": 16}, {"shift_eV": -0.089, "weight_percent": 18}, {"shift_eV": 0.007, "weight_percent": 41}, {"shift_eV": 0.076, "weight_percent": 8}, {"shift_eV": 0.245, "weight_percent": 9}]}, "valence_edge": {"shift_eV": -0.084, "weight_kept_percent": 84, "on_the_dopant_percent": 5.3, "split_between": [{"shift_eV": -0.084, "weight_percent": 84}, {"shift_eV": 0.24, "weight_percent": 12}]}, "gap_between_the_cell's_filled_and_empty_bands_at_the_k_points_run_eV": 0.465, "next_valleys": [{"band": "conduction", "at": "0.25 of the way from K to H", "from_the_edge_when_undoped_eV": 0.172, "change_eV": -0.016}, {"band": "valence", "at": "K", "from_the_edge_when_undoped_eV": 0.313, "change_eV": -0.028}], "conduction_band_at_the_level_that_one_electron_for_each_dopant_would_reach": {"slope_over_the_undoped_band's": 0.98, "with_only_the_seven_nearest_put_down_to_the_array": 0.97, "with_the_array's_own_slowing": 0.86, "weight_kept_percent": 76, "on_the_dopant_percent": 2.7, "mostly_in_its_shell": "d", "on_the_replaced_atom_when_undoped_percent": 3.1}, "impurity_bands_in_the_gap": [{"mean_eV": 0.42, "range_eV": [0.32, 0.47], "filled_percent": 100, "on_the_dopant_percent": 18, "on_its_neighbours_percent": 11, "can_hold_electrons": 2}, {"mean_eV": 1.06, "range_eV": [0.93, 1.13], "filled_percent": 0, "on_the_dopant_percent": 24, "on_its_neighbours_percent": 12, "can_hold_electrons": 2}], "energies_looked_at_eV": [-1.2, 2.1], "notes": ["The cell's own gap is narrower than that between these edges, since other states lie between them."]}, "agreement": "The methods agree on the number of free carriers. At the undoped lattice the gap widens in r²SCAN, TASK and LAK."}, "run_times": ["PBEsol relaxation of a doped cell in VASP, 6 runs (72 atoms): 785 to 4,128 s each on 16 vCPUs (AMD EPYC).", "r²SCAN+rVV10 relaxation of a doped cell in VASP, 4 runs (72 atoms): 1,695 to 3,636 s each on 32 vCPUs (AMD EPYC, Intel Xeon).", "r²SCAN bands of the doped cell in VASP (72 atoms): 1,389 s on 32 vCPUs (AMD EPYC).", "r²SCAN bands of the undoped cell in VASP (72 atoms): 1,187 s on 32 vCPUs (Intel Xeon).", "TASK bands of the doped cell in VASP (72 atoms): 652 s on 32 vCPUs (AMD EPYC).", "TASK bands of the undoped cell in VASP (72 atoms): 847 s on 32 vCPUs (AMD EPYC).", "LAK bands of the doped cell in VASP (72 atoms): 1,047 s on 32 vCPUs (AMD EPYC).", "LAK bands of the undoped cell in VASP (72 atoms): 827 s on 32 vCPUs (Intel Xeon).", "HSE06 bands of the doped cell in VASP (72 atoms): 8,659 s on 32 vCPUs (AMD EPYC).", "HSE06 bands of the undoped cell in VASP (72 atoms): 6,139 s on 32 vCPUs (AMD EPYC).", "r²SCAN+rVV10 stress of the doped cell in VASP (72 atoms): 2,128 s on 32 vCPUs (AMD EPYC).", "r²SCAN+rVV10 stress of the undoped cell in VASP (72 atoms): 1,005 s on 32 vCPUs (AMD EPYC)."]}